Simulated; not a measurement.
{"material": "R-3m PdCoO₂(0001) on Fddd TiGe₂(111)", "family": "joints between two conductors", "design": {"substrate": "TiGe2", "film": "PdCoO2", "fit": 1}, "method": "One abrupt interface between two stoichiometric slabs in vacuum, at 0 K, with the film strained to the substrate. Indices are on the axes of each space group's standard setting. Each crystal was relaxed beforehand in r²SCAN+rVV10 in VASP. The learned potential PET-MAD ranked its faces and endings, and with D3 chose the arrangement, and but for magnetic metals and some other magnets set the film's thinning and inner displacements and each slab's far face, which DFT holds as they are. r²SCAN+rVV10 in our DFT code (PAW, 480 eV, dipole correction) relaxed up to 6 Å on each side of the interface, and the same atoms of each slab alone, for up to three pairs of endings. The values are those of the pair with the highest work of separation less the cost of its two cuts, which is the potential's less what the bare slabs gain in DFT.", "check_against_measurements": {"summary": "The works were compared with published values for 30 pairs. The 6 pairs of solid elements, whose values rest on estimated surface energies, were 0.27 J/m² off (root mean square), but the 24 of a metal on a carbide, nitride or boride, mostly measured as liquid drops and then raised by 28% (the median by which the solid metals' calculated surface energies exceed their liquids' measured surface tensions), were 1.3 J/m² too high on average, and their differences hardly beat predicting none (1.15 against 1.26 J/m²). The work functions of 41 faces, nearly all of elements, were 0.31 eV off, and 0.11 eV too low on average. Works between other compounds, and the distance, are unchecked. About a fifth of the library was added after this comparison: most of its magnets, ordered alloys and semimetals, every crystal of over 24 atoms, and those with Pr, Nd or a noble gas.", "properties": {"work of separation": {"bar": "missed, with an error in a change of 1.18 J/m², against a bar of 0.45 and 1.44 for predicting no change", "least_change_taken_as_resolved": "1.45 J/m²"}, "contact potential": {"bar": "missed, with an error in a change of 0.41 eV, against a bar of 0.30 and 0.82 for predicting no change", "least_change_taken_as_resolved": "0.45 eV"}}}, "warnings": ["Nothing tests how far the two crystals would react in time, or whether this interface could be grown. Other faces, endings or oxygen contents can give very different values."], "substrate": {"formula": "TiGe2", "space_group": "Fddd", "lattice_lengths_A": [5.016, 8.589, 8.74], "face": "(111)", "cells_in_the_ending": 1, "outer_planes_before_relaxing": "Ge, Ge at 1.0 Å, Ti at 1.3 Å, Ti at 2.3 Å", "on_the_relaxed_bare_face": "each element's outermost atom lies at a depth of 0.0 Å for Ge and 1.1 Å for Ti", "bare_work_function_eV": 4.45}, "film": {"formula": "PdCoO2", "space_group": "R-3m", "lattice_lengths_A": [2.817, 2.817, 17.74], "face": "(0001)", "cells_in_the_ending": 1, "outer_planes_before_relaxing": "Pd, O at 2.0 Å, Co at 3.0 Å", "on_the_relaxed_bare_face": "each element's outermost atom lies at a depth of 0.0 Å for Pd, 2.0 Å for O and 3.0 Å for Co", "note": "The lattice lengths are the unstrained crystal's, and the bare levels the strained film's.", "bare_work_function_eV": 4.48}, "fit": "7 cells of PdCoO₂(0001) on 2 of TiGe₂(111), with [10-10] along [1-10], in 48.5 Å² and 92 atoms; the film is strained by +1.9% and −1.1% in the plane and +0.1% along its normal", "values": {"work_of_separation_J_per_m2": 4.16, "shortest_distance_across_A": 2.24, "contact_potential_eV": 0.02}, "standard_errors": {}, "definitions": {"work_of_separation_J_per_m2": "The energy to part the interface into two relaxed slabs, with the film still strained.", "shortest_distance_across_A": "The shortest distance between an atom of the substrate and one of the film.", "contact_potential_eV": "The film's work function less the substrate's, on the bare faces that join."}, "search": ["the learned potential PET-MAD, with D3's dispersion, relaxed 32 placings of 2 pairs of endings, and has a work of separation of 3.94 J/m² for this one", "TiGe₂ ends, before relaxing and in one cell of its face, in Ge, Ge at 1.0 Å, Ti at 1.3 Å, Ti at 2.3 Å", "PdCoO₂ ends, before relaxing and in one cell of its face, in Pd, O at 2.0 Å, Co at 3.0 Å"], "other_endings": [], "bonding": "shortest distance across 2.24 Å (Pd–Ge, the film's atom first); contacts within 1.17 times their covalent radii and 0.7 Å of both atoms' shortest: Pd–Ge 24.7 per nm² at 2.24–2.90 Å, Pd–Ti 6.2 per nm² at 2.84–2.94 Å", "structure": {"cell_A": [[4.973, 0.0, 0.0], [-2.444, 9.754, 0.0], [0.0, 0.0, 35.84]], "symbols": "Ge Ge Ti Ti Ge Ge Ge Ge Ti Ti Ge Ge Ge Ge Ti Ti Ge Ge Ge Ge Ti Ti Ge Ge Ge Ge Ti Ti Ge Ge Ge Ge Ti Ti Ge Ge O Co O Pd O Co O Pd O Co O Pd O Co O Pd O Co O Pd O Co O Pd O Co O Pd O Co O Pd O Co O Pd O Co O Pd O Co O Pd O Co O Pd O Co O Pd O Co O Pd", "substrate_atoms": 36, "positions_from_the_learned_potential_A": [[1.3, 2.63, 6.82], [2.73, 0.47, 7.47], [3.84, 2.83, 7.89], [1.39, 4.83, 8.78], [1.39, 2.21, 9.27], [3.84, 4.21, 10.08], [3.87, 1.59, 10.43], [1.35, 3.56, 11.44], [1.34, 0.95, 11.72], [3.83, 2.91, 12.68], [3.76, 0.31, 13.05], [1.3, 2.15, 13.96], [2.56, 4.46, 14.4], [3.73, 1.67, 15.27], [0.09, 3.85, 15.39], [1.31, 0.89, 16.54], [1.91, 3.29, 17.33], [3.86, 0.6, 17.56], [2.56, 7.51, 6.82], [-0.98, 5.35, 7.47], [0.14, 7.7, 7.89], [-2.32, 9.71, 8.78], [2.65, 7.08, 9.27], [0.13, 9.08, 10.08], [0.16, 6.47, 10.43], [2.62, 8.44, 11.44], [2.61, 5.82, 11.72], [0.09, 7.78, 12.7], [0.04, 5.21, 13.03], [2.48, 7.06, 14.01], [-1.19, 9.31, 14.35], [-0.02, 6.48, 15.39], [1.24, 8.73, 15.54], [2.27, 5.87, 16.65], [-1.31, 8.09, 17.07], [-0.47, 4.83, 17.6], [3.68, 3.15, 29.02], [2.85, 4.55, 28.15], [2.01, 5.95, 27.17], [2.02, 5.95, 25.21], [2.02, 5.95, 23.22], [3.64, 3.16, 22.28], [2.81, 4.57, 21.34], [2.75, 4.6, 19.23], [3.66, 0.37, 29.02], [2.83, 1.76, 28.15], [2.0, 3.16, 27.17], [2.0, 3.16, 25.21], [2.0, 3.16, 23.22], [3.64, 0.37, 22.25], [2.8, 1.78, 21.31], [2.72, 1.84, 19.2], [1.18, 1.76, 29.02], [0.35, 3.16, 28.15], [-0.48, 4.55, 27.17], [-0.48, 4.55, 25.21], [-0.48, 4.56, 23.22], [1.16, 1.77, 22.28], [0.31, 3.16, 21.34], [0.25, 3.15, 19.21], [1.21, 7.33, 29.02], [0.38, 8.73, 28.15], [1.99, 0.37, 27.17], [1.99, 0.37, 25.21], [2.01, 0.37, 23.21], [1.18, 7.36, 22.27], [0.36, 8.73, 21.27], [0.34, 8.71, 18.98], [-1.27, 8.73, 29.02], [0.34, 0.37, 28.15], [4.48, 1.77, 27.17], [4.48, 1.77, 25.21], [4.48, 1.76, 23.22], [-1.29, 8.73, 22.25], [0.33, 0.37, 21.33], [0.42, 0.37, 19.26], [1.2, 4.55, 29.02], [0.37, 5.94, 28.15], [-0.47, 7.34, 27.17], [-0.47, 7.34, 25.21], [-0.46, 7.35, 23.22], [1.16, 4.56, 22.28], [0.34, 5.97, 21.36], [0.47, 6.05, 19.28], [-1.28, 5.94, 29.02], [2.86, 7.34, 28.15], [2.02, 8.73, 27.17], [2.03, 8.73, 25.21], [2.04, 8.74, 23.21], [-1.31, 5.96, 22.28], [2.83, 7.34, 21.31], [2.89, 7.31, 19.18]], "relaxed_positions_A": [[1.3, 2.63, 6.82], [2.73, 0.47, 7.47], [3.84, 2.83, 7.89], [1.39, 4.83, 8.78], [1.39, 2.21, 9.27], [3.84, 4.21, 10.08], [3.87, 1.59, 10.43], [1.35, 3.56, 11.44], [1.34, 0.95, 11.72], [3.79, 2.92, 12.7], [3.75, 0.32, 13.08], [1.26, 2.2, 13.98], [2.52, 4.5, 14.43], [3.68, 1.7, 15.29], [0.04, 3.85, 15.47], [1.31, 0.95, 16.57], [2.06, 3.33, 17.26], [3.94, 0.65, 17.59], [2.56, 7.51, 6.82], [-0.98, 5.35, 7.47], [0.14, 7.7, 7.89], [-2.32, 9.71, 8.78], [2.65, 7.08, 9.27], [0.13, 9.08, 10.08], [0.16, 6.47, 10.43], [2.62, 8.44, 11.44], [2.61, 5.82, 11.72], [0.07, 7.78, 12.72], [0.04, 5.2, 13.06], [2.49, 7.1, 14.02], [-1.21, 9.36, 14.35], [-0.02, 6.53, 15.34], [1.24, 8.77, 15.57], [2.24, 5.91, 16.71], [-1.25, 8.17, 17.07], [-0.39, 5.07, 17.6], [3.75, 3.13, 29.01], [2.92, 4.52, 28.15], [2.09, 5.92, 27.17], [2.09, 5.92, 25.21], [2.09, 5.92, 23.23], [3.73, 3.13, 22.25], [2.9, 4.54, 21.32], [2.82, 4.57, 19.22], [3.74, 0.34, 29.01], [2.91, 1.74, 28.15], [2.08, 3.13, 27.17], [2.08, 3.13, 25.21], [2.08, 3.13, 23.21], [3.72, 0.34, 22.24], [2.88, 1.75, 21.29], [2.73, 1.83, 19.18], [1.26, 1.73, 29.01], [0.43, 3.13, 28.15], [-0.4, 4.53, 27.17], [-0.4, 4.53, 25.21], [-0.4, 4.52, 23.22], [1.23, 1.74, 22.25], [0.39, 3.14, 21.28], [0.26, 3.11, 19.05], [1.29, 7.31, 29.01], [0.46, 8.7, 28.15], [2.06, 0.35, 27.17], [2.07, 0.35, 25.21], [2.08, 0.35, 23.21], [1.26, 7.33, 22.27], [0.44, 8.7, 21.27], [0.56, 8.69, 18.97], [-1.19, 8.7, 29.01], [0.42, 0.34, 28.15], [4.56, 1.74, 27.17], [4.56, 1.74, 25.21], [4.56, 1.74, 23.21], [-1.21, 8.71, 22.25], [0.4, 0.34, 21.31], [0.56, 0.26, 19.22], [1.27, 4.52, 29.01], [0.44, 5.92, 28.15], [-0.39, 7.31, 27.17], [-0.39, 7.31, 25.21], [-0.38, 7.32, 23.22], [1.25, 4.52, 22.27], [0.42, 5.93, 21.37], [0.64, 6.05, 19.33], [-1.21, 5.91, 29.01], [2.94, 7.31, 28.15], [2.1, 8.71, 27.17], [2.11, 8.71, 25.21], [2.11, 8.72, 23.21], [-1.23, 5.93, 22.28], [2.91, 7.31, 21.3], [3.09, 7.27, 19.18]], "largest_force_eV_per_A": 0.053}, "run_times": ["structure search with the learned potential PET-MAD and D3 (92 atoms): 207 s on 16 vCPUs (AMD EPYC).", "r²SCAN+rVV10 relaxation of a slab in our DFT code, 3 runs (36 to 92 atoms): 52 to 300 s each on 16 vCPUs (AMD EPYC, Intel Xeon).", "r²SCAN+rVV10 single point of a slab in our DFT code, 3 runs (36 to 92 atoms): 26 to 278 s each on 16 vCPUs (AMD EPYC, Intel Xeon)."]}